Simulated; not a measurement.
{"material": "amorphous SiO₂/largely crystalline HfO₂ with an oxide layer of Ba", "family": "dipole layers between amorphous silica and largely crystalline hafnia", "design": {"dopant": "Ba", "codopant": null, "share": 50}, "added_cations_1e14_per_cm2": {"Ba": 7.26}, "method": "Learned potentials made this structure. NEP89 quenched the two films, and PET-MAD relaxed them, and then, with every mass set to 25 u, melted the middle of the stack at 5000 K, held it at 3200 K for 4.5 ps, cooled it to 1400 K in 9 ps and then to 100 K, and relaxed it. r²SCAN at 500 eV (PAW, Γ point, dipole correction) then relaxed it for up to 12 steps, towards 0.12 eV/Å. Atoms tagged 0 stayed where the potentials put them, and those tagged 2 moved as one body. The undoped stacks' and crystalline oxides' values were calculated beforehand in the DFT code, with the same PAW files. A threshold shift is the vacuum step of a blank, which is the same stack with a layer of HfO₂, less this stack's.", "check_against_measurements": "This method missed its check: for six elements, differences between mean shifts were 0.32 V off, where 0.25 was allowed and predicting no change gives 0.44. That supports a large change's direction, and not its size. The other quantities are unchecked. No measured shift was compared for Ba.", "limits": "There is no silicon channel, gate metal or fixed charge, and the layer was put at the interface by hand. The potentials have no explicit long-range electrostatics. PET-MAD's energies favour large dipoles more than r²SCAN's do, so it probably exaggerates differences between layers. The slab's free faces can set its gap. The melt's height is fixed by an assumed volume for each oxide, which the added thickness mostly repeats.", "note": "This is one small glass. Its step scatters from glass to glass by 0.6 to 1.2 V, depending on the layer, so only the mean of many is a prediction. A state's shares are as the DFT code divides it among the atoms, and another division would give other shares.", "zero_of_the_shifts": "The blank only adds HfO₂ to HfO₂, which should shift nothing, yet its vacuum step lies 0.26 ± 0.05 V from that of the stack with no layer, for an unknown cause. So the zero of these shifts is unsure by about that much, and those from the blank were mostly more negative than the measured ones.", "threshold_shift_of_all_cells_V": {"mean": -1.329, "standard_error": 0.079, "cells": 126, "mean_from_the_stack_with_no_layer": -1.066}, "r2SCAN": {"vacuum_step_hafnia_less_silica_eV": -0.303, "slab_gap_eV": 3.456, "highest_filled_state_shares": {"O": 0.95, "Si": 0.0, "Hf": 0.04, "Ba": 0.02}, "lowest_empty_state_shares": {"O": 0.42, "Si": 0.01, "Hf": 0.05, "Ba": 0.52}, "threshold_shift_V": -0.986, "largest_force_left_eV_per_angstrom": 0.059, "dopants": {"Ba": {"effective_coordination_number": 5.65, "oxygen_bond_angstrom": 2.739, "share_of_its_oxygens_on_Si": 0.29, "share_of_its_oxygens_on_Hf": 0.71}}, "Si_O_Si_bridges": 46, "oxygens_on_one_Si": 4, "O_O_bonds": 0}, "structure_from_the_learned_potentials": {"cell_angstrom": [10.5, 10.5, 30.0], "elements": "O O O Si O Si Si Si Si O O O Si O O Si O O Si O Si O O Si O Si O Si O Si O O O O O Si O O Si O Si O O O O O O Si O O O O O O O Si O Si Si Si Si O Si O O O O O Si O O O O Hf O Hf Hf O O O O O O O O O Hf Hf O O O Hf O Hf O O O O Hf O Hf O O O Hf O Hf Hf O O O O Hf Hf Hf O Hf Hf O Hf O O O Hf Hf Hf O O O Hf O Hf O O O O O O O O Hf O O O O Ba Ba Ba O O O Ba O Ba Ba O Ba Ba O O", "tags": "1010011110010111110000110000100011111101010100100001000111101011010101002212212212222111212111222221221121112122122111121111221212211121211112221111111111111111", "positions_angstrom": [[3.234, 5.477, 10.012], [8.64, 5.703, 7.745], [2.463, 9.92, 9.329], [5.654, 4.928, 6.935], [6.681, 10.021, 9.045], [5.987, 0.958, 9.32], [0.675, 4.021, 12.307], [4.055, 6.47, 11.012], [1.809, 4.915, 9.461], [6.353, 4.644, 8.382], [8.553, 8.902, 7.627], [0.435, 2.388, 12.377], [1.719, 0.686, 8.726], [7.249, 0.736, 12.626], [7.579, 6.128, 12.044], [10.244, 9.105, 11.131], [4.659, 0.727, 10.25], [0.623, 10.314, 11.847], [2.967, 1.622, 6.157], [2.766, 3.223, 5.846], [8.082, 9.222, 9.124], [2.188, 3.916, 8.215], [7.782, 7.796, 9.876], [1.245, 1.262, 11.548], [8.873, 7.211, 5.598], [7.969, 4.474, 8.592], [9.904, 9.843, 5.586], [2.728, 4.519, 6.8], [9.714, 4.75, 12.483], [0.227, 0.651, 6.127], [0.451, 7.987, 6.967], [4.494, 1.259, 5.664], [7.488, 3.456, 12.367], [9.232, 9.872, 10.076], [8.418, 4.501, 10.127], [2.327, 8.359, 9.571], [1.27, 1.604, 9.972], [6.72, 8.579, 12.188], [8.563, 2.838, 6.204], [2.766, 1.264, 12.131], [8.208, 5.837, 6.174], [6.935, 1.91, 10.265], [2.876, 1.287, 7.751], [5.185, 2.289, 12.263], [8.455, 3.114, 7.818], [5.592, 3.574, 6.07], [1.619, 4.538, 13.46], [9.53, 8.482, 6.413], [0.432, 0.506, 7.743], [6.58, 5.996, 6.127], [1.726, 0.815, 5.465], [0.825, 8.224, 10.227], [4.114, 5.325, 7.061], [0.811, 6.047, 8.754], [7.326, 1.817, 5.789], [6.911, 7.344, 11.152], [4.821, 10.252, 12.769], [4.303, 0.96, 11.824], [6.393, 9.887, 13.128], [1.43, 6.865, 7.502], [6.782, 2.101, 11.873], [1.761, 5.754, 6.351], [8.303, 4.714, 11.717], [1.072, 4.304, 10.747], [8.563, 4.352, 5.518], [5.575, 6.706, 10.518], [5.712, 1.647, 7.902], [3.318, 7.933, 10.769], [5.797, 2.002, 6.331], [9.704, 8.219, 12.317], [2.737, 7.598, 8.132], [9.898, 2.016, 5.823], [8.243, 3.096, 22.722], [9.716, 10.095, 24.106], [7.562, 9.784, 18.66], [9.718, 3.095, 24.106], [1.879, 8.344, 23.003], [6.9, 8.093, 20.876], [0.512, 4.843, 24.474], [2.992, 6.594, 22.719], [0.328, 6.686, 15.285], [5.713, 6.596, 22.525], [8.571, 1.346, 24.535], [3.32, 4.845, 24.533], [8.241, 6.598, 22.723], [2.384, 8.803, 15.159], [6.107, 3.209, 20.259], [4.807, 7.025, 20.469], [0.512, 8.345, 24.477], [6.317, 6.389, 15.864], [5.712, 10.095, 22.525], [6.365, 9.928, 20.256], [1.799, 4.773, 20.949], [0.968, 6.647, 20.268], [0.466, 3.094, 22.518], [5.76, 1.344, 24.482], [2.994, 3.095, 22.718], [8.572, 8.347, 24.535], [4.466, 3.094, 24.109], [1.951, 1.461, 20.838], [7.13, 1.346, 23.01], [3.319, 1.346, 24.532], [10.476, 10.289, 19.187], [9.873, 5.188, 20.124], [7.131, 4.846, 23.009], [3.044, 6.634, 19.595], [8.331, 6.349, 20.199], [1.906, 10.128, 19.516], [0.463, 10.094, 22.52], [7.103, 4.905, 20.964], [0.464, 6.595, 22.52], [8.573, 4.848, 24.534], [1.383, 7.783, 16.607], [7.128, 8.346, 23.012], [1.881, 4.843, 23.003], [4.543, 2.131, 19.536], [2.938, 3.207, 20.349], [3.795, 2.24, 17.418], [8.164, 6.708, 18.247], [4.463, 10.094, 24.11], [5.53, 6.422, 18.748], [7.271, 3.418, 18.704], [2.289, 1.192, 18.177], [3.789, 5.42, 18.114], [1.88, 1.345, 23.003], [9.717, 6.595, 24.106], [1.79, 8.466, 20.867], [5.761, 4.844, 24.479], [2.874, 6.26, 16.607], [4.464, 6.594, 24.109], [5.716, 3.094, 22.525], [9.393, 8.746, 18.491], [8.318, 4.191, 16.224], [2.537, 3.875, 18.48], [3.319, 8.345, 24.531], [4.652, 9.02, 19.908], [0.511, 1.346, 24.474], [10.09, 9.038, 16.638], [4.515, 4.574, 20.369], [6.991, 1.356, 20.839], [7.014, 5.216, 17.243], [2.991, 10.095, 22.719], [8.24, 10.096, 22.722], [5.76, 8.345, 24.484], [3.95, 6.101, 12.54], [9.793, 2.565, 20.307], [1.67, 7.345, 13.159], [0.521, 4.438, 16.146], [6.704, 9.582, 14.647], [0.501, 7.12, 18.359], [9.62, 7.854, 20.363], [1.435, 0.475, 15.72], [2.776, 2.701, 15.784], [4.228, 4.369, 14.347], [7.365, 1.572, 16.704], [5.062, 4.08, 17.169], [4.862, 8.727, 16.515], [8.435, 7.426, 14.575], [2.383, 9.1, 17.896], [5.069, 0.894, 16.793]]}, "structure_after_r2SCAN": {"cell_angstrom": [10.5, 10.5, 30.0], "elements": "O O O Si O Si Si Si Si O O O Si O O Si O O Si O Si O O Si O Si O Si O Si O O O O O Si O O Si O Si O O O O O O Si O O O O O O O Si O Si Si Si Si O Si O O O O O Si O O O O Hf O Hf Hf O O O O O O O O O Hf Hf O O O Hf O Hf O O O O Hf O Hf O O O Hf O Hf Hf O O O O Hf Hf Hf O Hf Hf O Hf O O O Hf Hf Hf O O O Hf O Hf O O O O O O O O Hf O O O O Ba Ba Ba O O O Ba O Ba Ba O Ba Ba O O", "tags": "1010011110010111110000110000100011111101010100100001000111101011010101002212212212222111212111222221221121112122122111121111221212211121211112221111111111111111", "positions_angstrom": [[3.2, 5.477, 10.038], [8.64, 5.703, 7.745], [2.463, 9.922, 9.319], [5.654, 4.928, 6.935], [6.681, 10.021, 9.045], [5.977, 0.95, 9.318], [0.65, 3.964, 12.237], [4.072, 6.49, 10.986], [1.798, 4.91, 9.455], [6.353, 4.644, 8.382], [8.553, 8.902, 7.627], [0.381, 2.343, 12.341], [1.719, 0.686, 8.726], [7.233, 0.704, 12.597], [7.553, 6.099, 11.99], [10.219, 9.092, 11.106], [4.645, 0.715, 10.231], [0.604, 10.281, 11.843], [2.967, 1.622, 6.157], [2.766, 3.223, 5.846], [8.082, 9.222, 9.124], [2.188, 3.916, 8.215], [7.793, 7.785, 9.847], [1.223, 1.224, 11.536], [8.873, 7.211, 5.598], [7.969, 4.474, 8.592], [9.904, 9.843, 5.586], [2.728, 4.519, 6.8], [9.708, 4.72, 12.453], [0.227, 0.651, 6.127], [0.451, 7.987, 6.967], [4.494, 1.259, 5.664], [7.479, 3.432, 12.341], [9.232, 9.889, 10.051], [8.429, 4.474, 10.114], [2.326, 8.364, 9.563], [1.245, 1.589, 9.964], [6.675, 8.555, 12.128], [8.563, 2.838, 6.204], [2.746, 1.233, 12.098], [8.208, 5.837, 6.174], [6.925, 1.908, 10.247], [2.876, 1.287, 7.751], [5.173, 2.266, 12.239], [8.455, 3.114, 7.818], [5.592, 3.574, 6.07], [1.654, 4.472, 13.328], [9.53, 8.482, 6.413], [0.432, 0.506, 7.743], [6.58, 5.996, 6.127], [1.726, 0.815, 5.465], [0.82, 8.227, 10.203], [4.114, 5.325, 7.061], [0.811, 6.047, 8.754], [7.326, 1.817, 5.789], [6.9, 7.325, 11.104], [4.803, 10.231, 12.744], [4.286, 0.939, 11.806], [6.372, 9.85, 13.085], [1.43, 6.865, 7.502], [6.768, 2.077, 11.856], [1.761, 5.754, 6.351], [8.29, 4.69, 11.7], [1.016, 4.247, 10.677], [8.563, 4.352, 5.518], [5.576, 6.691, 10.433], [5.712, 1.647, 7.902], [3.337, 7.947, 10.736], [5.797, 2.002, 6.331], [9.634, 8.19, 12.249], [2.737, 7.598, 8.132], [9.898, 2.016, 5.823], [8.005, 2.945, 22.408], [9.479, 9.944, 23.792], [7.367, 9.606, 18.371], [9.481, 2.944, 23.792], [1.642, 8.194, 22.689], [6.663, 7.952, 20.566], [0.275, 4.692, 24.16], [2.755, 6.444, 22.404], [0.188, 6.466, 15.052], [5.476, 6.446, 22.211], [8.334, 1.195, 24.221], [3.083, 4.694, 24.219], [8.003, 6.447, 22.408], [2.21, 8.634, 14.936], [5.883, 3.043, 19.97], [4.584, 6.884, 20.18], [0.274, 8.195, 24.163], [6.159, 6.047, 15.559], [5.475, 9.944, 22.211], [6.132, 9.784, 19.956], [1.57, 4.613, 20.631], [0.744, 6.482, 19.979], [0.228, 2.943, 22.204], [5.523, 1.194, 24.168], [2.757, 2.944, 22.404], [8.334, 8.196, 24.221], [4.229, 2.943, 23.794], [1.716, 1.298, 20.521], [6.892, 1.195, 22.696], [3.082, 1.195, 24.218], [10.274, 10.152, 18.854], [9.628, 5.045, 19.857], [6.894, 4.695, 22.694], [2.834, 6.473, 19.299], [8.092, 6.207, 19.903], [1.701, 9.983, 19.243], [0.226, 9.943, 22.205], [6.861, 4.759, 20.648], [0.226, 6.445, 22.206], [8.335, 4.697, 24.22], [1.212, 7.587, 16.367], [6.89, 8.196, 22.698], [1.644, 4.692, 22.689], [4.321, 1.952, 19.286], [2.706, 3.045, 20.049], [3.658, 2.038, 17.145], [7.965, 6.516, 17.934], [4.226, 9.944, 23.795], [5.33, 6.284, 18.473], [7.1, 3.206, 18.446], [2.128, 0.995, 17.857], [3.616, 5.229, 17.872], [1.643, 1.194, 22.688], [9.479, 6.445, 23.792], [1.564, 8.308, 20.558], [5.524, 4.693, 24.165], [2.734, 6.083, 16.346], [4.227, 6.443, 23.795], [5.478, 2.943, 22.21], [9.2, 8.589, 18.212], [8.222, 3.912, 16.016], [2.336, 3.687, 18.166], [3.081, 8.194, 24.217], [4.426, 8.886, 19.588], [0.274, 1.195, 24.16], [9.896, 8.842, 16.342], [4.284, 4.416, 20.044], [6.786, 1.204, 20.534], [6.889, 4.944, 16.983], [2.754, 9.944, 22.405], [8.003, 9.945, 22.408], [5.522, 8.194, 24.17], [4.009, 6.152, 12.516], [9.521, 2.43, 20.009], [1.57, 7.18, 12.993], [0.451, 4.195, 15.868], [6.69, 9.531, 14.598], [0.278, 6.933, 18.078], [9.387, 7.709, 20.064], [1.23, 0.301, 15.487], [2.692, 2.477, 15.489], [4.231, 4.362, 14.27], [7.285, 1.24, 16.486], [4.905, 3.88, 16.948], [4.668, 8.544, 16.373], [8.335, 7.315, 14.529], [2.172, 8.923, 17.641], [4.955, 0.674, 16.623]]}, "run_times": ["melt and quench of 2 cells with the learned potential PET-MAD, 64 runs (160 atoms): 2,282 to 7,462 s each on 4 vCPUs (AMD EPYC, Intel Xeon).", "r²SCAN relaxation, 126 runs (160 atoms): 100 to 864 s each on 16 vCPUs (AMD EPYC, Intel Xeon).", "HSE06 single point, 4 runs (160 atoms): 441 to 710 s each on 16 vCPUs (AMD EPYC, Intel Xeon)."]}